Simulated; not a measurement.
{"formula": "Ir2Se2BrCl", "space_group": "Pmm2", "property": "band gap", "method": {"name": "HSE06, without phonons or spin–orbit coupling, but for the values that name the coupling", "program": "dft", "known_error": "We have no test on such crystals, and in our tests on nine compounds of Pd, Pt or Ir without moments, none an oxide, fluoride or chloride, HSE06 missed the measured gap by 0.3 eV on average, either way."}, "notes": ["In our tests on eight semiconductors of Ru or Ir, HSE06's gaps were 0.3 eV wider than measured on average, and r²SCAN's were the nearer in six.", "The change that spin–orbit coupling makes to the gap is from HSE06 made self-consistent with it.", "Coordinates of k are in the reciprocal axes of the conventional cell.", "The remaining notes are on the crystal's structure and ground state.", "The ground state's two gaps alone don't show whether spin–orbit coupling has inverted the bands."], "caution": "The crystal's structure or ground state is in some doubt; see the notes after the results.", "structure": {"cell": {"a": 3.664, "b": 4.883, "c": 7.43}, "sites": [["Ir", "1a", 0, 0, 0], ["Ir", "1d", 0.5, 0.5, 0.2889], ["Se", "1b", 0, 0.5, 0.0724], ["Se", "1c", 0.5, 0, 0.2157], ["Br", "1b", 0, 0.5, 0.526], ["Cl", "1c", 0.5, 0, 0.783]], "relaxed_in": "r²SCAN+rVV10", "starting_structure": "a calculated one from the Open Quantum Materials Database"}, "values": {"band_gap_eV": 0.69, "gap_type": "direct", "valence_top_at": "zone-boundary point k = (0, 0, 0.5)", "conduction_bottom_at": "zone-boundary point k = (0, 0, 0.5)", "least_direct_gap_eV": 0.69, "band_gap_with_spin_orbit_eV": 0.86, "least_direct_gap_with_spin_orbit_eV": 0.86}, "ground_state": {"method": "r²SCAN+rVV10", "program": "dft", "energy_above_hull_meV_per_atom": 54, "band_gap_eV": 0.0, "band_gap_with_spin_orbit_eV": 0.06, "magnetic_order": "none"}, "notes_on_the_results": {"notes": ["The structure was relaxed as a metal's, since r²SCAN+rVV10 leaves it no gap.", "The remaining notes are on the crystal's structure and ground state.", "The ground state's bands, in r²SCAN+rVV10, touch or overlap only slightly, and that functional can close a real gap."]}, "run_times": {"this_property": ["HSE06 single point with band energies, 2 runs (6 atoms, 108 k-points): 21 s (bands at 4 k-points) and 29 s (bands at 6 k-points) on 16 vCPUs.", "HSE06 single point (6 atoms, 108 k-points): 13 s on 16 vCPUs (AMD EPYC).", "HSE06+SOC single point with band energies, 2 runs (6 atoms, 108 k-points): 3.8 min (bands at 1 k-point) and 7.4 min (bands at 4 k-points) on 16 vCPUs (Intel Xeon).", "Together these used 3.3 vCPU-hours."]}}